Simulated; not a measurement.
{"formula": "Gd3PdAl3Ge2", "space_group": "P-62m", "property": "orbital make-up of the electronic states", "method": {"name": "r²SCAN, with Löwdin's projections of the states", "program": "our DFT code", "known_error": "In our tests on 61 crystals, our DFT code and VASP agreed within 0.05 eV on a centre and 1 point on a share nine times in ten, but another choice of orbitals often changes a share by 10 to 60% of itself, and typically moves a centre by 0.1 eV, or by 0.3 for an early metal's d and 0.7 for a metal's p."}, "notes": ["Our DFT code projects the states on free atoms' orbitals, made orthogonal by Löwdin's method, and our own script averages over energy, so counts and shares are approximate.", "A shell's centre is the mean energy of the middle 80% of its filled states, over all its element's atoms, and its marks are the means around their 10% and 90% points. Its count includes its share of the bonds, so a formally empty shell has one too.", "r²SCAN puts Gd's filled 4f states about 3 eV too high, and its empty ones too low.", "Energies are from the Fermi level, and states are counted down to −12 eV, or −17 for Gd 5d, Al 3p, Ge 4s and Ge 4p. A shell may have gaps between its marks, so its centre is a mean and needn't be a level. Weight in a distant band can pull a mark far out, and the centre too.", "Densities of states are of both spins, and are converged to about 5%, except beside narrow peaks and in dips. Those at the Fermi level are averaged over about 0.1 eV, so beside a steep edge they take in its tail.", "The rest of the states lies in shells that aren't named, such as most elements' outer s, or in no orbital, as between the atoms. Most metals' empty p shells aren't projected on, so their neighbours' counts and shares take in part of that weight.", "The d shell of Gd is wide enough to take in part of the neighbours' states, so its weight in the filled states and at the Fermi level can be too high.", "These states are calculated without spin–orbit coupling, which would split Gd 4f.", "The remaining notes are on the crystal's structure and ground state.", "r²SCAN can choose the wrong magnetic order in a metal."], "caution": "The crystal's structure or ground state is in some doubt; see the notes after the results.", "structure": {"cell": {"a": 7.014, "c": 4.282}, "sites": [["Gd", "3f", 0.4147, 0, 0], ["Pd", "1a", 0, 0, 0], ["Al", "3g", 0.7694, 0, 0.5], ["Ge", "2d", "1/3", "2/3", 0.5]], "relaxed_in": "r²SCAN", "starting_structure": "a calculated one from the Open Quantum Materials Database"}, "values": {"filled_shells": {"Gd 5d": {"electrons_per_atom": 2.2, "centre_eV": -2.68, "lower_mark_eV": -7.3, "upper_mark_eV": -0.4}, "Gd 4f": {"electrons_per_atom": 7.0, "centre_eV": -5.43, "lower_mark_eV": -5.5, "upper_mark_eV": -5.4}, "Pd 4d": {"electrons_per_atom": 9.2, "centre_eV": -4.14, "lower_mark_eV": -5.3, "upper_mark_eV": -2.9}, "Al 3p": {"electrons_per_atom": 2.1, "centre_eV": -3.39, "lower_mark_eV": -8.0, "upper_mark_eV": -0.9}, "Ge 4s": {"electrons_per_atom": 1.3, "centre_eV": -9.06, "lower_mark_eV": -10.1, "upper_mark_eV": -5.2}, "Ge 4p": {"electrons_per_atom": 2.9, "centre_eV": -2.95, "lower_mark_eV": -5.6, "upper_mark_eV": -1.4}}, "states_at_the_fermi_level_per_eV_per_atom": 0.37, "mean_states_per_eV_per_atom_in_ranges_from_the_fermi_level": {"−1.5 to 0 eV": 0.36, "−0.3 to 0 eV": 0.43, "0 to 0.3 eV": 0.44, "0 to 1.5 eV": 0.73}, "shares_at_the_fermi_level_percent": {"Gd 5d": 48, "Al 3p": 21, "Ge 4p": 9, "Pd 4d": 8, "Gd 4f": 3, "Ge 4s": 2, "the rest": 10}, "states_at_the_fermi_level_per_eV_per_atom_of_its_element": {"Gd 5d": 0.52, "Gd 4f": 0.033, "Pd 4d": 0.26, "Al 3p": 0.23, "Ge 4s": 0.03, "Ge 4p": 0.15}}, "ground_state": {"method": "r²SCAN", "program": "our DFT code", "energy_above_hull_meV_per_atom": 0, "magnetic_order": "antiferromagnetic", "kind_of_order_is_decided_in_this_method": false}, "notes_on_the_results": {"notes": ["Within 1.5 eV of the Fermi level the density of states, per eV and atom and averaged over about 0.1 eV, is highest (2.61) at the upper end of that range. Within 1.5 eV of the Fermi level it is lowest (0.19) at −0.65 eV.", "The remaining notes are on the crystal's structure and ground state.", "The magnetic order is undecided, since the lowest states are too close to rank with confidence.", "In its magnetic order, a distortion strains the crystal by up to 0.2% and shifts atoms by up to 0.01 Å, which is averaged out in the structure that is given."]}, "run_times": {"this_property": ["Our DFT code, r²SCAN single point with density of states (18 atoms, 120 k-points, 900-point k-mesh for the density of states, spin-polarised): 6.6 min on 16 vCPUs (Intel Xeon)."]}}